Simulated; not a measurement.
{"formula": "C15H11N3O6", "space_group": "P-1", "property": "refractive index and optical absorption", "method": {"name": "r²SCAN+rVV10 by independent particles, moved to HSE06's gap, without excitons, local fields, phonons or spin–orbit coupling", "program": "dft", "known_error": "In our tests on three crystals of molecules or rare-gas atoms the refractive index was 6 to 9% too high, partly because their relaxed cells are denser than the measured ones."}, "notes": ["Local fields, which are strong in a molecule or a molecular ion, would lower the index most along its bonds, and can halve the birefringence, though they hardly changed a carbonate's.", "The onsets rest on HSE06's gap, which is too narrow in such crystals, and leave out excitons, which lower a real edge and so take back much of that error, or reverse it. In our two tests, that gap lay 0.3 and 0.4 eV above the measured edge of absorption.", "Coordinates of k are in the reciprocal axes of the conventional cell.", "The remaining notes are on the crystal's structure and ground state.", "In a crystal of molecules, the gap in r²SCAN+rVV10 was typically 35 to 45% narrower than by G₀W₀ in our tests."], "structure": {"cell": {"a": 8.016, "b": 9.01, "c": 9.73, "alpha": 98.37, "beta": 93.82, "gamma": 97.32}, "sites": [["C", "2i", 0.0039, 0.4731, 0.1891], ["C", "2i", 0.013, 0.3183, 0.188], ["C", "2i", 0.0635, 0.7617, 0.7162], ["C", "2i", 0.0837, 0.4458, 0.7147], ["C", "2i", 0.1534, 0.6809, 0.6211], ["C", "2i", 0.1633, 0.5263, 0.6203], ["C", "2i", 0.2818, 0.026, 0.1129], ["C", "2i", 0.2985, 0.0525, 0.9781], ["C", "2i", 0.3063, 0.6037, 0.4516], ["C", "2i", 0.3354, 0.0919, 0.3739], ["C", "2i", 0.3492, 0.1301, 0.2296], ["C", "2i", 0.3828, 0.1913, 0.957], ["C", "2i", 0.3966, 0.2274, 0.8131], ["C", "2i", 0.4363, 0.2667, 0.2056], ["C", "2i", 0.4528, 0.2979, 0.0713], ["H", "2i", 0.0691, 0.5319, 0.1146], ["H", "2i", 0.0539, 0.8803, 0.7152], ["H", "2i", 0.0824, 0.2604, 0.1099], ["H", "2i", 0.0883, 0.326, 0.7136], ["H", "2i", 0.2447, 0.9677, 0.8908], ["H", "2i", 0.2677, 0.8297, 0.4835], ["H", "2i", 0.2927, 0.3753, 0.4848], ["H", "2i", 0.3439, 0.1464, 0.6195], ["H", "2i", 0.3838, 0.6062, 0.3646], ["H", "2i", 0.4792, 0.5953, 0.9446], ["H", "2i", 0.4925, 0.3494, 0.2939], ["O", "2i", 0.0395, 0.8919, 0.1724], ["O", "2i", 0.2305, 0.7655, 0.0851], ["O", "2i", 0.3176, 0.9552, 0.3848], ["O", "2i", 0.3335, 0.1135, 0.7149], ["O", "2i", 0.3455, 0.2012, 0.474], ["O", "2i", 0.4576, 0.3519, 0.7904], ["N", "2i", 0.1777, 0.8831, 0.1274], ["N", "2i", 0.2452, 0.7236, 0.5147], ["N", "2i", 0.2604, 0.4834, 0.5126]], "relaxed_in": "r²SCAN+rVV10", "starting_structure": "a measured one from the Crystallography Open Database"}, "values": {"refractive_index_at_long_wavelengths": 1.78, "electronic_permittivity": 3.17, "refractive_index_at_589_nm": 1.83, "refractive_index_at_589_nm_by_polarisation": {"at 27° from a": 1.59, "at 26° from b": 1.89, "at 30° from c": 1.99}, "birefringence_at_long_wavelengths": 0.353, "birefringence_at_589_nm": 0.398, "abbe_number": 20, "onset_of_direct_absorption_at_1_per_μm_eV": 3.75, "onset_above_band_gap_eV": 0.03, "onset_of_direct_absorption_at_10_per_μm_eV": 4.44, "direct_absorption_at_589_nm_per_μm": 0, "efficiency_of_an_ideal_solar_cell_0.5_μm_thick_by_direct_absorption_percent": 0.3}, "ground_state": {"method": "r²SCAN+rVV10", "program": "dft", "energy_above_hull_meV_per_atom": 289, "magnetic_order": "none"}, "notes_on_the_results": {"notes": ["Every transition is moved up by 0.88 eV, which makes the least direct gap 3.75 eV, as in HSE06. The band gap in HSE06 is 3.72 eV, and without phonons nothing is absorbed between the two.", "The transition across r²SCAN+rVV10's least direct gap, at the zone-boundary point k = (0, 0.5, 0), is forbidden or nearly so: its Kane energy 2|p|²/m is under 0.01 eV. The first transition at that point whose mean Kane energy is 1 eV or more lies 1.03 eV higher.", "Some polarisation reaches 1 per μm at 3.75 eV, and at 4.24 eV all of them do, a spread of 0.49 eV. The first polarisation lies at 46° from c and the last at 42° from a, 78° apart. In between, the strongest absorption falls back to 0.45 per μm, at 4.08 eV.", "Up to 11 eV, the mean ε₂, smoothed by 0.1 eV, has 5 peaks, of which the lowest in energy and the most prominent are 5.8 at 5.3 eV, 3.4 at 6.0 eV, 5.3 at 6.5 eV and 1.8 at 9.2 eV.", "The remaining notes are on the crystal's structure and ground state.", "Its volume ends 6% smaller than in the measured structure from which it began. The calculation leaves out thermal and zero-point expansion."]}, "run_times": {"this_property": ["HSE06 single point with band energies (70 atoms, 18 k-points, bands at 7 k-points): 43 s on 32 vCPUs (Intel Xeon).", "r²SCAN+rVV10 single point with independent-particle optics (70 atoms, 24 k-points, 12-point k-mesh for the optics, 289 bands, k·p interpolation between the k-points): 1.9 min on 16 vCPUs (Intel Xeon).", "r²SCAN+rVV10 single point with independent-particle optics (70 atoms, 24 k-points, 1 k-point for the optics, 98 empty bands): 37 s on 16 vCPUs (Intel Xeon).", "Together these used 62 vCPU-minutes."]}}